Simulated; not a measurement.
{"formula": "FeRu6Ga5", "space_group": "Cmmm", "property": "orbital make-up of the electronic states", "method": {"name": "r²SCAN, with Löwdin's projections of the states", "program": "our DFT code", "known_error": "In our tests on 61 crystals, our DFT code and VASP agreed within 0.05 eV on a centre and 1 point on a share nine times in ten, but another choice of orbitals often changes a share by 10 to 60% of itself, and typically moves a centre by 0.1 eV, or by 0.3 for an early metal's d and 0.7 for a metal's p."}, "notes": ["Our DFT code projects the states on free atoms' orbitals, made orthogonal by Löwdin's method, and our own script averages over energy, so counts and shares are approximate.", "A shell's centre is the mean energy of the middle 80% of its filled states, over all its element's atoms, and its marks are the means around their 10% and 90% points. Its count includes its share of the bonds, so a formally empty shell has one too.", "Energies are from the Fermi level, and states are counted down to −12 eV, or −17 for Ga 4s and Ga 4p. A shell may have gaps between its marks, so its centre is a mean and needn't be a level. Weight in a distant band can pull a mark far out, and the centre too.", "Densities of states are of both spins, and are converged to about 5%, except beside narrow peaks and in dips. Those at the Fermi level are averaged over about 0.1 eV, so beside a steep edge they take in its tail.", "The rest of the states lies in shells that aren't named, such as most elements' outer s, or in no orbital, as between the atoms. Most metals' empty p shells aren't projected on, so their neighbours' counts and shares take in part of that weight.", "The remaining notes are on the crystal's structure and ground state.", "r²SCAN puts the magnetic metals Cr, Fe and Co too low in energy beside many of their compounds, so one that has been made can seem unstable, most of all where that element is among its competing phases.", "r²SCAN can give a metal moments that are too large, or that the real one lacks, and can choose the wrong order."], "structure": {"cell": {"a": 4.23, "b": 12.691, "c": 5.977}, "sites": [["Fe", "2a", 0, 0, 0], ["Ru", "4l", 0, 0.5, 0.2503], ["Ru", "8n", 0, 0.1662, 0.2499], ["Ga", "2d", 0, 0, 0.5], ["Ga", "4i", 0, 0.3355, 0], ["Ga", "4j", 0, 0.3337, 0.5]], "relaxed_in": "r²SCAN", "starting_structure": "a calculated one from the Alexandria database"}, "values": {"filled_shells": {"Fe 3d": {"electrons_per_atom": 6.4, "centre_eV": -3.46, "lower_mark_eV": -4.9, "upper_mark_eV": -1.4}, "Ru 4d": {"electrons_per_atom": 7.5, "centre_eV": -2.21, "lower_mark_eV": -5.0, "upper_mark_eV": -0.4}, "Ga 4s": {"electrons_per_atom": 1.0, "centre_eV": -7.48, "lower_mark_eV": -9.5, "upper_mark_eV": -4.2}, "Ga 4p": {"electrons_per_atom": 2.1, "centre_eV": -3.94, "lower_mark_eV": -7.8, "upper_mark_eV": -1.2}}, "states_at_the_fermi_level_per_eV_per_atom": 0.79, "mean_states_per_eV_per_atom_in_ranges_from_the_fermi_level": {"−1.5 to 0 eV": 1.07, "−0.3 to 0 eV": 0.94, "0 to 0.3 eV": 0.58, "0 to 1.5 eV": 0.42}, "shares_at_the_fermi_level_percent": {"Ru 4d": 86, "Ga 4p": 6, "Fe 3d": 4, "Ga 4s": 1, "the rest": 3}, "states_at_the_fermi_level_per_eV_per_atom_of_its_element": {"Fe 3d": 0.42, "Ru 4d": 1.36, "Ga 4s": 0.012, "Ga 4p": 0.12}}, "ground_state": {"method": "r²SCAN", "program": "our DFT code", "energy_above_hull_meV_per_atom": 1, "magnetic_order": "antiferromagnetic"}, "notes_on_the_results": {"notes": ["Within 1.5 eV of the Fermi level the density of states, per eV and atom and averaged over about 0.1 eV, is highest (1.23) at −1.10 eV. Within 1.5 eV of the Fermi level it is lowest (0.24) at +0.90 eV."]}, "run_times": {"this_property": ["Our DFT code, r²SCAN single point with density of states (24 atoms, 243 k-points, 1,536-point k-mesh for the density of states, spin-polarised): 10 min on 16 vCPUs (AMD EPYC)."]}}